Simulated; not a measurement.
{"formula": "Li2AcPuO6", "space_group": "R-3", "property": "relaxed structure and formation energy", "method": {"name": "r²SCAN+U (U = 1 eV on Pu)", "program": "dft", "known_error": "On 18 oxides and halides of Np and Pu in our tests, each left out of the fit of its elements' energies, it missed measured formation enthalpies by 0.04 eV per atom on average, but, partly against estimated enthalpies, it put some halides 0.05 to 0.27 too low."}, "notes": ["A learned potential took the relaxation's first steps, and DFT finished it. No distortion of lower symmetry was looked for, except any that an order of spins or orbitals brings, so the crystal may be unstable against one.", "The values with spin–orbit coupling rest on a further run, with no atom moved and the spins started along c. All the others leave it out.", "The hull is built from a list of measured and predicted phases of these elements, in the same method. Most of those were relaxed by a learned potential and then loosely by DFT, which in a few left the potential's cell as it was.", "The energies of the metals with a U, and of O₂, F₂ and Cl₂, each have a shift that is fitted to measured formation enthalpies.", "The density takes Pu's mass number as 244.", "The formation energy is relative to bcc Li, fcc Ac, Pu's fitted energy and O₂'s fitted energy.", "Our list of phases has no other structure of this formula, so none was compared.", "The moments on plutonium are the spins alone, without the orbital moment, which opposes the spin and is usually as large or larger. The real moments on plutonium, and their order, may be quite different, or they may vanish.", "Actinium and plutonium have no stable isotopes, so this crystal is radioactive.", "Its gap is called direct or indirect in the zone of the magnetic cell, which is twice as large as the crystal's primitive cell and folds its bands.", "The formation energy isn't corrected for spin–orbit coupling.", "In our tests on NpO₂ and PuO₂, the gap in r²SCAN+U was 0.9 to 1.4 eV too narrow (against the measured gaps in McCleskey et al., J. Appl. Phys. 113, 013515, 2013).", "With spin–orbit coupling a gap in r²SCAN+U is usually too narrow, so it needn't be nearer the real one than the gap without.", "r²SCAN+U can choose the wrong magnetic order, or give one to a crystal that really has none."], "caution": "Some of these results are doubtful; see the notes after them.", "structure": {"cell": {"a": 5.328, "c": 17.025}, "sites": [["Li", "6c", 0, 0, 0.1943], ["Ac", "3a", 0, 0, 0], ["Pu", "3b", 0, 0, 0.5], ["O", "18f", 0.0012, 0.3105, 0.5662]], "relaxed_in": "r²SCAN+U (U = 1 eV on Pu)", "before_relaxation": {"source": "a calculated one from the Alexandria database", "space_group": "R-3", "cell": {"a": 5.39, "c": 17.09}, "sites": [["Li", "6c", 0, 0, 0.1937], ["Ac", "3a", 0, 0, 0], ["Pu", "3b", 0, 0, 0.5], ["O", "18f", 0.0068, 0.3126, 0.5665]]}}, "values": {"formation_energy_eV_per_atom": -2.715, "energy_above_hull_meV_per_atom": 33, "band_gap_eV": 2.3, "gap_is_direct": false, "least_direct_gap_eV": 2.36, "density_g_per_cm3": 6.91, "volume_Å3_per_atom": 13.95, "magnetic_order": "antiferromagnetic", "kind_of_order_is_decided_in_this_method": true, "net_moment_μB_per_formula_unit": 0.0, "band_gap_with_spin_orbit_eV": 1.87, "dimensions_of_bonding": 3, "is_polar": false, "nearest_neighbours_Å": {"Li–O": 1.96, "Pu–O": 2.0, "Ac–O": 2.51}, "neighbours": {"Li": "6 O (3 at 1.96 and 3 at 2.44 Å) [LiO₆ octahedron, uneven bonds, angles 78 to 109°]", "Ac": "6 O at 2.51 Å [AcO₆ octahedron, angles 79 to 101°]", "Pu": "6 O at 2.00 Å [PuO₆ octahedron]", "O": "2 Li at 1.96 and 2.44 Å, 1 Pu at 2.00 Å and 1 Ac at 2.51 Å"}, "shortest_distances_of_other_pairs_Å": {"Li–Pu": 3.11, "Li–Li": 3.22, "Li–Ac": 3.31}, "lowest_mixture_of_other_formulas": [{"formula": "Li5PuO6", "space_group": "C2/m", "share_of_atoms": 0.48, "formation_energy_eV_per_atom": -2.348, "structure_is_from": "Alexandria"}, {"formula": "AcPuO4", "space_group": "C2/c", "share_of_atoms": 0.36, "formation_energy_eV_per_atom": -3.441, "structure_is_from": "our own calculations"}, {"formula": "Ac2O2(O2)", "space_group": "C2/m", "share_of_atoms": 0.12, "formation_energy_eV_per_atom": -3.186, "structure_is_by_analogy": true}, {"formula": "O2", "share_of_atoms": 0.04}], "energy_above_that_mixture_meV_per_atom": 33}, "notes_on_the_results": {"notes": ["Through its 6 O, Li shares a face with 1 Ac, edges with 3 Li and 3 Pu, and corners with 3 Ac. Through its 6 O, Ac shares faces with 2 Li, and corners with 6 Li and 6 Pu. Through its 6 O, Pu shares edges with 6 Li, and corners with 6 Ac.", "The relaxed crystal is itself among the listed phases, one from Alexandria.", "Occupations of the f shells' natural orbitals, out of 1 for each spin, with U = 1 eV on Pu: Pu, majority 0.99, 0.52 × 2, 0.51, 0.22 × 2, 0.21 and minority 0.36 × 3, 0.19 × 3, 0.00. These 5f orbitals are found without spin–orbit coupling, which would mix them, so the real states are combinations of them.", "The electrons with a U may settle in several states, and this is the lowest that a search found in this cell."]}, "run_times": {"relaxation_and_ground_state": ["The learned potential PET-OMat, first guess at the structure, which DFT may not use (10 atoms): 16 s on 4 vCPUs (AMD EPYC).", "r²SCAN+U single point, 10 runs: from 19 s (10 atoms, 81 k-points, light settings) to 31 s (20 atoms, 49 k-points, spin-polarised, light settings) on 4 vCPUs (Intel Xeon), summing to 4.1 min.", "r²SCAN+U single point, 6 runs (spin-polarised): from 7 s (10 atoms, 81 k-points) to 60 s (20 atoms, 196 k-points) on 16 vCPUs, summing to 2.5 min.", "r²SCAN+U search for the lowest filling of the orbitals, 2 runs (spin-polarised, light settings): 18 s (20 atoms, 16 k-points) and 2.1 min (10 atoms, 25 k-points) on 4 vCPUs (Intel Xeon).", "r²SCAN+U relaxation (10 atoms, 81 k-points, spin-polarised, 7 steps): 35 s on 16 vCPUs (Intel Xeon).", "r²SCAN+U single point with band energies, 3 runs (20 atoms, 196 k-points, spin-polarised): from 19 s (bands at 36 k-points) to 61 s (bands at 63 k-points) on 16 vCPUs, summing to 1.7 min.", "r²SCAN+U single point with band energies (20 atoms, 25 k-points, bands at 11 k-points, spin-polarised): 50 s on 4 vCPUs (Intel Xeon).", "r²SCAN+U+SOC single point with band energies, 2 runs (20 atoms, 25 k-points): 33 s (bands at 11 k-points) and 3.9 min (with a search for the band edges over many further k-points) on 16 vCPUs (AMD EPYC).", "Together these used 3.0 vCPU-hours."]}}